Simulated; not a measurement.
{"formula": "Zr3Pd4Bi4", "space_group": "Pm", "property": "electric field gradients and quadrupole couplings", "method": {"name": "r²SCAN", "program": "our DFT code", "known_error": "In our tests on 74 crystals, 83 quadrupole couplings of various elements lay typically 10% from the measured ones, and within 25% four times in five, though small ones can be far off."}, "notes": ["The gradients are for atoms at rest. Vzz is the tensor's principal value of largest size. A coupling is the size of eQVzz/h, for the isotope's tabulated quadrupole moment Q (Stone, IAEA, INDC(NDS)-0833, 2021, and for Bi arXiv:2503.19488). A site's number counts its element's sites in the structure's order. The gradients are calculated with harder PAW data than usual, which can change the gradients at elements other than Bi by about a tenth.", "Spin–orbit coupling is left out, which can move the gradients at and beside Bi. In our tests it moved some heavy elements' by next to nothing, and Bi's in Bi₂Se₃ by over half."], "caution": "Some of these results are doubtful; see the notes after them.", "values": {"sites": {"Zr1": {"Vzz_1e21_V_per_m2": 5.04, "asymmetry": 0.91, "isotope": "91Zr", "quadrupole_coupling_size_MHz": 21.4, "highest_NQR_line_MHz": 5.76}, "Zr2": {"Vzz_1e21_V_per_m2": -5.1, "asymmetry": 0.69, "isotope": "91Zr", "quadrupole_coupling_size_MHz": 21.7, "highest_NQR_line_MHz": 6.05}, "Zr3": {"Vzz_1e21_V_per_m2": -7.87, "asymmetry": 0.42, "isotope": "91Zr", "quadrupole_coupling_size_MHz": 33.5, "highest_NQR_line_MHz": 9.74}, "Pd1": {"Vzz_1e21_V_per_m2": 3.69, "asymmetry": 0.47, "isotope": "105Pd", "quadrupole_coupling_size_MHz": 58.8, "highest_NQR_line_MHz": 17.0}, "Pd2": {"Vzz_1e21_V_per_m2": 0.93, "asymmetry": 0.16, "isotope": "105Pd", "quadrupole_coupling_size_MHz": 14.9, "highest_NQR_line_MHz": 4.43}, "Pd3": {"Vzz_1e21_V_per_m2": 2.06, "asymmetry": 0.45, "isotope": "105Pd", "quadrupole_coupling_size_MHz": 32.8, "highest_NQR_line_MHz": 9.49}, "Pd4": {"Vzz_1e21_V_per_m2": 2.65, "asymmetry": 0.46, "isotope": "105Pd", "quadrupole_coupling_size_MHz": 42.2, "highest_NQR_line_MHz": 12.2}, "Bi1": {"Vzz_1e21_V_per_m2": -26.3, "asymmetry": 0.39, "Vzz_axis": "at 16° to its shortest bond (to Pd)", "isotope": "209Bi", "quadrupole_coupling_size_MHz": 268, "highest_NQR_line_MHz": 44.1}, "Bi2": {"Vzz_1e21_V_per_m2": -41.7, "asymmetry": 0.59, "Vzz_axis": "at 26° to its shortest bond (to Pd)", "isotope": "209Bi", "quadrupole_coupling_size_MHz": 426, "highest_NQR_line_MHz": 68.9}, "Bi3": {"Vzz_1e21_V_per_m2": 25.1, "asymmetry": 0.77, "Vzz_axis": "at 32° to its shortest bond (to Pd)", "isotope": "209Bi", "quadrupole_coupling_size_MHz": 256, "highest_NQR_line_MHz": 40.6}, "Bi4": {"Vzz_1e21_V_per_m2": 27.2, "asymmetry": 0.39, "Vzz_axis": "at 69° to its shortest bond (to Pd)", "isotope": "209Bi", "quadrupole_coupling_size_MHz": 278, "highest_NQR_line_MHz": 45.7}}}, "structure": {"cell": {"a": 7.074, "b": 4.461, "c": 7.914, "beta": 91.9}, "sites": [["Zr", "1a", 0, 0, 0], ["Zr", "1a", 0.4679, 0, 0.013], ["Zr", "1b", 0.5187, 0.5, 0.4582], ["Pd", "1a", 0.3737, 0, 0.6662], ["Pd", "1a", 0.7897, 0, 0.3325], ["Pd", "1b", 0.3018, 0.5, 0.1467], ["Pd", "1b", 0.5823, 0.5, 0.8116], ["Bi", "1a", 0.2011, 0, 0.3454], ["Bi", "1a", 0.7723, 0, 0.6699], ["Bi", "1b", 0.1829, 0.5, 0.7984], ["Bi", "1b", 0.7529, 0.5, 0.1411]], "relaxed_in": "r²SCAN", "starting_structure": "a calculated one from the Open Quantum Materials Database"}, "ground_state": {"method": "r²SCAN", "program": "our DFT code", "energy_above_hull_meV_per_atom": 110, "magnetic_order": "none"}, "notes_on_the_results": {"notes": ["By Löwdin's projections, Bi1's p orbital along the axis of Vzz holds 1.26 electrons, and the two across it 1.17 each on average; Bi2's p orbital along the axis of Vzz holds 1.27 electrons, and the two across it 1.13 each on average; Bi4's p orbital along the axis of Vzz holds 1.17 electrons, and the two across it 1.26 each on average. These counts move charge from anions to cations, so they compare only between sites with like neighbours, and to about 0.03 electron. In our tests an imbalance of under 0.2 electron followed the gradient poorly.", "The gradient at Pd1, Pd2, Pd3 and Pd4 is what is left of large parts that cancel. In our repeats of gradients over 0.3 × 10²¹ V/m² that passed our other checks, our DFT code's and VASP's sizes differed by over a quarter at 3 of 36 sites of Pd and 12 of 55 of Pt.", "At Zr1, Zr2, Zr3, Pd1, Pd2, Pd3 and Pd4, a coarser mesh of k-points may change the gradient by up to a quarter, or by 0.04 × 10²¹ V/m² where it is small.", "Where the asymmetry is near 1, Vzz's sign and axis say little.", "The remaining notes are on the crystal's structure and ground state.", "The crystal lies 110 meV per atom above another structure of this formula, one from OQMD in space group I-42m."]}, "run_times": {"this_property": ["Our DFT code, r²SCAN single point with electric field gradients, 2 runs (11 atoms, 800 eV cutoff): 79 s (720 k-points) and 1.9 min (360 k-points) on 16 vCPUs.", "Our DFT code, r²SCAN single point (11 atoms, 360 k-points): 62 s on 16 vCPUs (Intel Xeon).", "Together these used 68 vCPU-minutes."]}}